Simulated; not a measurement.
{"formula": "Rb3CuPd2F9", "space_group": "C2/m", "property": "relaxed structure and formation energy", "method": {"name": "r²SCAN+U (U = 3 eV on Cu)", "program": "dft", "known_error": "On oxides, oxysalts and halides of mono- and divalent Cu in our tests, each left out of the fit of its elements' energies, it missed measured formation enthalpies by 0.02 eV per atom on average. Its competing phases and elements may have used any of our builds. Put on one zero, their energies agreed within 0.13 meV per atom in nine of ten, but about one magnetic run in fifty ended in another state."}, "notes": ["A learned potential took the relaxation's first steps, and DFT finished it. No distortion of lower symmetry was looked for, except any that an order of spins or orbitals brings, so the crystal may be unstable against one.", "The hull is built from a list of measured and predicted phases of these elements, in the same method. Most of those were relaxed by a learned potential and then loosely by DFT, which in a few left the potential's cell as it was.", "The energies of the metals with a U, and of O₂, F₂ and Cl₂, each have a shift that is fitted to measured formation enthalpies.", "A label such as Rb1 counts that element's sites, in the structure's order.", "The formation energy is relative to bcc Rb, Cu's fitted energy, fcc Pd (ferromagnetic in r²SCAN, unlike the real metal; the moments lower that metal by about 10 meV per Pd atom) and F₂'s fitted energy.", "Our list of phases has no other structure of this formula, so none was compared.", "Its gap is called direct or indirect in the zone of the magnetic cell, which is twice as large as the crystal's primitive cell and folds its bands.", "r²SCAN+U can choose the wrong magnetic order, or give one to a crystal that really has none.", "Where Cu is beyond divalent, the gap and the moments can be false: r²SCAN with a U gave both to LaCuO₃, whose films are paramagnetic metals (Wang et al., arXiv:2504.07369, 2025).", "With a U, an order of the d orbitals can distort a crystal far more than it really does."], "caution": "Some of these results are doubtful; see the notes after them.", "structure": {"cell": {"a": 10.528, "b": 5.899, "c": 7.343, "beta": 92.18}, "sites": [["Rb", "2a", 0, 0, 0], ["Rb", "4i", 0.3305, 0, 0.6653], ["Cu", "2c", 0, 0, 0.5], ["Pd", "4i", 0.338, 0, 0.1729], ["F", "2b", 0, 0.5, 0], ["F", "4e", 0.25, 0.25, 0], ["F", "4i", 0.1744, 0, 0.3351], ["F", "8j", 0.0737, 0.2333, 0.6571]], "relaxed_in": "r²SCAN+U (U = 3 eV on Cu)", "before_relaxation": {"source": "a calculated one from the Alexandria database", "space_group": "P-3m1", "cell": {"a": 6.037, "c": 7.396}, "sites": [["Rb", "1a", 0, 0, 0], ["Rb", "2d", "1/3", "2/3", 0.3366], ["Cu", "1b", 0, 0, 0.5], ["Pd", "2d", "1/3", "2/3", 0.8279], ["F", "3e", 0.5, 0, 0], ["F", "6i", 0.1615, 0.8385, 0.6606]]}}, "values": {"formation_energy_eV_per_atom": -2.229, "energy_above_hull_meV_per_atom": 10, "band_gap_eV": 1.53, "gap_is_direct": false, "least_direct_gap_eV": 1.74, "density_g_per_cm3": 5.13, "volume_Å3_per_atom": 15.19, "magnetic_order": "antiferromagnetic", "kind_of_order_is_decided_in_this_method": true, "net_moment_μB_per_formula_unit": 0.0, "dimensions_of_bonding": 3, "is_polar": false, "nearest_neighbours_Å": {"Cu–F": 1.94, "Pd–F": 2.13, "Rb–F": 2.88}, "neighbours": {"Rb1 and Rb2": "12 F at 2.88 to 3.05 Å [RbF₁₂ cuboctahedron]", "Cu": "6 F (4 at 1.94 and 2 at 2.24 Å) [CuF₆ octahedron, uneven bonds]", "Pd": "6 F (3 at 2.13, 1 at 2.17 and 2 at 2.19 Å) [PdF₆ octahedron]", "F1 and F2": "2 Pd at 2.13 to 2.17 Å (180° apart) and 4 Rb at 2.95 to 3.02 Å", "F3": "1 Pd at 2.13 Å, 1 Cu at 2.24 Å (Pd–F–Cu 179°) and 4 Rb (1 at 2.88, 2 at 2.95 and 1 at 3.01 Å)", "F4": "1 Cu at 1.94 Å, 1 Pd at 2.19 Å (Cu–F–Pd 178°) and 4 Rb at 3.00 to 3.05 Å"}, "shortest_distances_of_other_pairs_Å": {"Rb–Pd": 3.62, "Rb–Cu": 3.64}, "lowest_mixture_of_other_formulas": [{"formula": "RbPdF3", "space_group": "Pm-3m", "share_of_atoms": 0.667, "formation_energy_eV_per_atom": -2.155, "structure_is_from": "the Materials Project"}, {"formula": "RbCuF3", "space_group": "I4/mcm", "share_of_atoms": 0.333, "formation_energy_eV_per_atom": -2.406, "structure_is_from": "the Materials Project"}], "energy_above_that_mixture_meV_per_atom": 10}, "notes_on_the_results": {"notes": ["The crystal's relaxation began in space group P-3m1 with 15 atoms in the primitive cell, and didn't keep that symmetry.", "Through its 6 F, Cu shares corners with 6 Pd. Through its 6 F, Pd shares corners with 3 Cu and 3 Pd (Pd–F–Pd 180°). That count leaves out Rb.", "Occupations of the d shells' natural orbitals, out of 1 for each spin, with U = 3 eV on Cu: Cu, majority 1.00 × 3, 0.98 × 2 and minority 1.00 × 3, 0.99, 0.26.", "The electrons with a U may settle in several states, and this is the lowest that a search found in this cell. The orbitals with a U have less symmetry than the starting structure, and the atoms were free to follow.", "The crystal has moments on Pd, which has no U, and in our tests on such compounds the gap in r²SCAN+U was typically a third of HSE06's."]}, "run_times": {"relaxation_and_ground_state": ["The learned potential PET-MAD, first guess at the structure, which DFT may not use (15 atoms): 11 s on 4 vCPUs (Intel Xeon).", "r²SCAN+U single point (15 atoms, 4×4×4 k-mesh, spin-polarised): 3.3 min on 4 vCPUs (Intel Xeon).", "r²SCAN+U search for the lowest filling of the orbitals, 3 runs (spin-polarised, light settings): from 13 s (30 atoms, 9 k-points) to 8.6 min (15 atoms, 18 k-points) on 4 vCPUs, summing to 10 min.", "r²SCAN+U single point, 16 runs: from 10 s (30 atoms, 15 k-points, spin-polarised, light settings) to 54 s (15 atoms, 72 k-points, spin-polarised, light settings) on 4 vCPUs, summing to 7.9 min.", "r²SCAN+U single point, 13 runs (spin-polarised): from 7 s (30 atoms, 36 k-points, light settings) to 58 s (30 atoms, 98 k-points) on 16 vCPUs, summing to 4.9 min.", "r²SCAN+U relaxation, 4 runs (spin-polarised): from 24 s (15 atoms, 84 k-points, 3 steps) to 43 s (15 atoms, 90 k-points, 7 steps) on 16 vCPUs (Intel Xeon), summing to 2.2 min.", "r²SCAN+U single point with band energies, 3 runs (30 atoms, 98 k-points, spin-polarised): from 24 s (bands at 15 k-points) to 88 s (bands at 50 k-points) on 16 vCPUs, summing to 2.8 min.", "Together these used 4.1 vCPU-hours."]}}